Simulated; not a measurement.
{"formula": "LaPdBi", "space_group": "F-43m", "property": "piezoelectric response", "method": {"name": "r²SCAN+rVV10, from the Berry phases and stresses of strained cells, the Born charges and the vibrations at Γ, at 0 K, with the response to a field in r²SCAN", "program": "dft", "known_error": "In our tests of r²SCAN on three crystals like wurtzite, d₃₃ was 2 to 20% from the measured one, and a soft crystal's coefficients, or those whose electrons' and atoms' parts largely cancel, can be much further off."}, "notes": ["The coefficients are the independent ones of one domain, in Voigt's notation, with x along a and y in the plane of a and b. e is for a held strain, and d for a free crystal. Both change sign in the inverted crystal.", "The remaining notes are on the crystal's structure and ground state.", "The ground state's two gaps alone don't show whether spin–orbit coupling has inverted the bands.", "Without spin–orbit coupling, the gap in r²SCAN+rVV10 of a compound of Pb, Bi or Po can be far wider than the real one, as it is in PbTe and Bi₂Te₃.", "With spin–orbit coupling a gap in r²SCAN+rVV10 is usually too narrow, unless the bands are inverted, so it needn't be nearer the real one than the gap without."], "caution": "Some of these results are doubtful; see the notes after them.", "values": {"largest_longitudinal_e_C_per_m2": 0.21, "largest_longitudinal_d_pC_per_N": 3.4, "largest_shear_d_pC_per_N": 5.9, "size_of_hydrostatic_d_pC_per_N": 0.0, "largest_longitudinal_g_mV_m_per_N": 18.0, "largest_thickness_coupling_k2_percent": 0.2, "largest_shear_thickness_coupling_k2_percent": 0.6, "largest_clamped_film_e31f_C_per_m2": 0.24, "largest_harvesting_figure_GPa": 0.31, "e_C_per_m2": {"e14": 0.18}, "d_pC_per_N": {"d14": 5.9}, "elastic_constants_GPa": {"C11": 142, "C12": 49.3, "C44": 30.9}}, "structure": {"cell": {"a": 6.888}, "sites": [["La", "4a", 0, 0, 0], ["Pd", "4c", 0.25, 0.25, 0.25], ["Bi", "4b", 0.5, 0.5, 0.5]], "relaxed_in": "r²SCAN+rVV10", "starting_structure": "a calculated one from the Materials Project"}, "ground_state": {"method": "r²SCAN+rVV10", "program": "dft", "energy_above_hull_meV_per_atom": 0, "magnetic_order": "none"}, "notes_on_the_results": {"notes": ["The longitudinal e is largest in size along [111], at +0.21 C/m². Of that, −0.19 comes from the electrons with the atoms held, and +0.40 from the atoms' shifts, which follow the vibration at 130 cm⁻¹ (69% La, 19% Bi and 12% Pd, by kinetic energy).", "A plate's most nearly longitudinal thickness vibration has a coupling k² of up to 0.2%, with the plate's normal along [111]. Along it, the static permittivity with the cell held is 21.4, and the stiffness against stretching is 121 GPa. A shear thickness vibration's k² is up to 0.6%, with the normal along [110]. Its motion is along (x, y, z) = (0.00, 0.00, 1.00), with an e of 0.18 C/m² in size and a stiffness at zero field of 30.9 GPa. The static permittivity along that normal is 21.4.", "In a film that its substrate holds in the plane, the transverse coefficient e₃₁,f, which is the charge on its faces for a stretch in the plane, is up to 0.24 C/m² in size, with the film's normal along (x, y, z) = (0.42, 0.42, 0.80). With that normal, e₃₁,f is −0.24 C/m² for a stretch along (x, y, z) = (0.71, −0.71, 0.00), against −0.09 for one across that. Of the −0.24, +0.22 comes from the electrons with the atoms held, and −0.46 from the atoms' shifts, which follow the vibration at 130 cm⁻¹ (69% La, 19% Bi and 12% Pd, by kinetic energy). The harvesting figure e₃₁,f²/ε is up to 0.31 GPa, with the normal along (x, y, z) = (0.42, 0.42, 0.80), where the film's relative permittivity is 21.5.", "In size, the largest longitudinal d is 3.4 pC/N, along [111]. The largest voltage coefficient g of a plate with electrodes on its faces, which is d over the free crystal's permittivity, both along its normal, is 18.0 mV m/N, along [111]. The largest shear coefficient of any cut is 5.9 pC/N in size, with the field along [001], and the shear in the plane normal to the field. The crystal isn't polar, so an equal pressure on all sides gives no polarisation.", "A run warned that its k-mesh is coarse for the Berry phase, since the states at two neighbouring points overlap by only 0.73. So e and the figures that follow from it may be off, by an amount that we haven't tested.", "Spin–orbit coupling more than halves the gap in r²SCAN+rVV10, so these values, which leave it out, may be far off."]}, "run_times": {"this_property": ["r²SCAN+rVV10 finite-difference Γ-point phonons with their ground state (3 atoms, 8×8×8 k-mesh): 30 s on 4 vCPUs (AMD EPYC).", "r²SCAN DFPT permittivity and Born charges with their ground state (3 atoms, 8×8×8 k-mesh, 12×12×12 k-mesh for the density and further k-points of its own for the field's response): 72 s on 4 vCPUs (AMD EPYC).", "r²SCAN+rVV10 single point with Berry-phase polarisation, 3 runs (3 atoms, 10×10×10 k-mesh): 10 to 19 s each on 4 vCPUs (AMD EPYC), summing to 47 s.", "Together these used 9.9 vCPU-minutes."]}}